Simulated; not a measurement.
{"formula": "La3Ga3Al2SnO14", "space_group": "P321", "property": "lattice thermal conductivity", "of": {"temperature_K": 300}, "method": {"name": "the phonons' Boltzmann equation with three-phonon, four-phonon and isotope scattering, and wave-like tunnelling between branches, on forces from r²SCAN", "program": "The DFT code, phono3py 4.13 and FourPhonon 1.3, with our own scripts for the force constants", "known_error": "In our test of r²SCAN near 300 K on 7 crystals with such strongly damped phonons, it was typically a factor of 1.4 from the measured value, and mostly too low."}, "notes": ["Ga and Al are ordered here on sites with like surroundings, over which a real sample may mix them at random. The conductivity is the ordered model's. Scattering by disorder is left out, so the disordered alloy's may be several times lower, above all where it mixes unlike masses.", "The conductivity is a mean over directions, for the perfect lattice as it is at 0 K, whether or not that survives to this temperature.", "The force constants were fitted to the forces in 62 randomly displaced supercells, with Born charges found by perturbation theory with r²SCAN.", "The strongest bonds set the cubic forces' share, which says little of a loosely held atom.", "The carriers' medians are weighted by the heat that each mode carries, and that of the free path needn't be the product of the other two. These medians follow whichever modes still carry the heat, so more scattering can raise them.", "Branches are counted from the lowest at each wavevector.", "The phonons' mesh has 225 wavevectors, and a listed mode's share of the heat is that of all its equivalent wavevectors together. The modes nearest Γ also stand for the longer waves that the mesh misses, so their shares, and those of the lowest frequencies, depend on the mesh. The four-phonon rates are sampled at random, so the lifetime and share of a mode that is scattered mostly that way can be far off.", "Tunnelling between branches is in the conductivity, and is left out of the shares of the heat and of the medians.", "An element's sites are numbered in the order in which the structure lists them.", "Wavevectors q are in the reciprocal axes of the conventional cell.", "The values leave out spin–orbit coupling.", "The remaining notes are on the crystal's structure and ground state.", "The gap in r²SCAN is typically 20 to 30% too narrow, by our tests."], "caution": "Some of these results are doubtful; see the notes after them.", "structure": {"cell": {"a": 8.248, "c": 5.129}, "sites": [["La", "3e", 0.4299, 0, 0], ["Ga", "3f", 0.7525, 0, 0.5], ["Al", "2d", "1/3", "2/3", 0.4638], ["Sn", "1a", 0, 0, 0], ["O", "2d", "1/3", "2/3", 0.8024], ["O", "6g", 0.0857, 0.2286, 0.7603], ["O", "6g", 0.1529, 0.6877, 0.3126]], "relaxed_in": "r²SCAN", "starting_structure": "a calculated one from the Materials Project"}, "values": {"conductivity_W_per_m_K": 1.3, "conductivity_by_axis_W_per_m_K": {"a": 1.1, "b": 1.1, "c": 1.8}, "isotopically_pure_conductivity_W_per_m_K": 1.3, "conductivity_in_100_nm_grains_W_per_m_K": 1.3, "conductivity_by_axis_within_one_100_nm_grain_W_per_m_K": {"a": 1.1, "b": 1.1, "c": 1.8}, "frequency_below_which_heat_is_carried_in_100_nm_grains_cm-1": {"50%": 96, "90%": 462}, "percent_of_heat_by_the_lowest_three_branches_in_100_nm_grains": 33, "lattice_thermal_diffusivity_mm2_per_s": 0.56, "isochoric_heat_capacity_MJ_per_m3_K": 2.37, "heat_carriers": {"median_free_path_nm": 1.5, "median_speed_km_per_s": 1.8, "median_lifetime_ps": 1.0, "percent_of_heat_capacity_that_carries_half_the_heat": 4.4}, "frequency_below_which_heat_is_carried_cm-1": {"50%": 91, "90%": 453}, "percent_of_heat_by_frequency_cm-1": {"0 to 100": 53, "100 to 200": 18, "200 to 300": 13, "300 to 400": 4, "400 to 500": 4, "500 to 600": 4, "over 600": 4}, "percent_of_heat_by_branch": {"1": 12, "2": 16, "3": 6, "4": 12, "5": 2, "6": 2, "7 to 69": 50}, "modes_that_carry_the_most_heat": [{"branch": 4, "at": "q = (1/5, 0, 0)", "equivalent_wavevectors": 6, "frequency_cm-1": 53, "speed_km_per_s": 5.0, "lifetime_ps": 1.7, "percent_of_heat": 4.3}, {"branch": 1, "at": "q = (0, 0, 1/9)", "equivalent_wavevectors": 2, "frequency_cm-1": 22, "speed_km_per_s": 3.0, "lifetime_ps": 13, "percent_of_heat": 3.2}, {"branch": 4, "at": "q = (1/5, 0, 1/9)", "equivalent_wavevectors": 6, "frequency_cm-1": 66, "speed_km_per_s": 4.2, "lifetime_ps": 2.2, "percent_of_heat": 3.2}, {"branch": 4, "at": "q = (0, 1/5, 1/9)", "equivalent_wavevectors": 6, "frequency_cm-1": 67, "speed_km_per_s": 4.2, "lifetime_ps": 1.8, "percent_of_heat": 2.7}, {"branch": 2, "at": "q = (0, 0, 1/9)", "equivalent_wavevectors": 2, "frequency_cm-1": 22, "speed_km_per_s": 2.8, "lifetime_ps": 12, "percent_of_heat": 2.5}, {"branch": 3, "at": "q = (0, 0, 1/9)", "equivalent_wavevectors": 2, "frequency_cm-1": 49, "speed_km_per_s": 6.3, "lifetime_ps": 2.2, "percent_of_heat": 2.3}, {"branch": 2, "at": "q = (1/5, 1/5, 1/9)", "equivalent_wavevectors": 12, "frequency_cm-1": 52, "speed_km_per_s": 2.3, "lifetime_ps": 3.0, "percent_of_heat": 2.1}, {"branch": 2, "at": "q = (1/5, 0, 1/9)", "equivalent_wavevectors": 6, "frequency_cm-1": 35, "speed_km_per_s": 2.7, "lifetime_ps": 3.5, "percent_of_heat": 2.1}], "heat_capacity_weighted_anharmonic_linewidth_percent_of_frequency": 4.7, "cubic_forces_at_classical_thermal_displacements_percent_of_harmonic": 15, "four_phonon_percent_of_heat_carrying_phonons_scattering": 24, "tunnelling_percent_of_conductivity": 46}, "ground_state": {"method": "r²SCAN", "program": "dft", "energy_above_hull_meV_per_atom": 17, "magnetic_order": "none"}, "notes_on_the_results": {"notes": ["The conductivity would be 31% higher without four-phonon scattering, and 1% lower in the relaxation-time approximation.", "Our own correction for the longest sound waves, which phono3py's mesh samples poorly, gives 5% of the conductivity.", "The grains' walls are taken to scatter every phonon. The conductivity in grains includes 0.61 W/(m K) of tunnelling, which was calculated again with the walls' scattering added to the modes' widths. The values by axis within one grain include tunnelling.", "Tunnelling isn't calculated again for the mean values without four-phonon scattering and with one isotope of each element, but is held at 0.61 W/(m K).", "By the fitted force constants, the lowest optical mode at Γ is 13 cm⁻¹, with 67% of its kinetic energy on O (61% on O3) and 24% on La; and the lowest mode of the waves that double the cell, at M, is 52 cm⁻¹, with 43% of its kinetic energy on La, 20% on O (11% on O2), 17% on Ga and 17% on Sn. Under 40 cm⁻¹ the fit can be off by tens of cm⁻¹, and can hide a weak instability. A mode can be low because its atoms are heavy, so these shares needn't show which atom is held most loosely.", "At 300 K its phonons are strongly damped. Heat then also shifts their frequencies, which is left out, and can change the value by a third or more.", "In its harmonic spectrum, by frozen waves, a mode at Γ or on the zone's boundary is too soft, beside the calculation's noise, to be sure of its frequency or that it's real."]}, "run_times": {"this_property": ["Drawing of randomly displaced supercells: 2 s on 4 vCPUs (AMD EPYC).", "r²SCAN single point, 56 runs: from 9 s (69 atoms, 12 k-points) to 57 s (115 atoms, 2×2×2 k-mesh) on 16 vCPUs (AMD EPYC), summing to 16 min.", "r²SCAN single point, 10 runs: from 24 s to 30 s (both of those: 69 atoms, 4 k-points) on 4 vCPUs (AMD EPYC), summing to 4.5 min.", "r²SCAN DFPT permittivity and Born charges with their ground state (23 atoms, 36 k-points, further k-points of its own for the field's response): 10 s on 16 vCPUs (AMD EPYC).", "phono3py and FourPhonon, phonon Boltzmann transport with three-phonon scattering and randomly sampled four-phonon processes, after a fit of force constants to given forces (23 atoms, 225 three-phonon q-points): 3.2 min on 16 vCPUs (AMD EPYC).", "Together these used 5.5 vCPU-hours."]}}